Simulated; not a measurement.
{"formula": "Zn3Ga7", "space_group": "C2/m", "property": "electric field gradients and quadrupole couplings", "method": {"name": "r²SCAN", "program": "dft", "known_error": "In our tests on 74 crystals, 83 quadrupole couplings of various elements lay typically 10% from the measured ones, and within 25% four times in five, though small ones can be far off."}, "caution": "Some of these results are doubtful; see the notes after them.", "structure": {"cell": {"a": 14.97, "b": 4.026, "c": 5.647, "beta": 101.49}, "sites": [["Zn", "2a", 0, 0, 0], ["Zn", "4i", 0.2037, 0, 0.5992], ["Ga", "2c", 0, 0, 0.5], ["Ga", "4i", 0.201, 0, 0.1031], ["Ga", "4i", 0.3972, 0, 0.696], ["Ga", "4i", 0.4013, 0, 0.1996]], "relaxed_in": "r²SCAN", "starting_structure": "a calculated one from the Alexandria database"}, "values": {"sites": null}, "ground_state": {"method": "r²SCAN", "program": "dft", "energy_above_hull_meV_per_atom": 124, "magnetic_order": "none"}, "notes_on_the_results": {"notes": ["The gradients are for atoms at rest. Vzz is the tensor's principal value of largest size, in 10²¹ V/m², and η its asymmetry. C_Q is the size of eQVzz/h, for ⁶⁹Ga, which has spin 3/2 and Q = +171 mb (Stone, IAEA, INDC(NDS)-0833, 2021). A site's number counts its element's sites in the structure's order. None is given as a value, since a gradient at Ga didn't settle.", "At Ga1, Vzz = +1.17 along a (towards a neighbouring Zn) and η = 0.91, so ⁶⁹Ga has C_Q = 4.83 MHz and its NQR line at 2.73 MHz.", "At Ga2, Vzz = +1.17 along its bonds to Ga and Zn and η = 0.70, so ⁶⁹Ga has C_Q = 4.86 MHz and its NQR line at 2.62 MHz. A coarser mesh of k-points changes it by 6%.", "The gradient at Ga3 didn't settle, since its Vzz of about +0.45 changes by 0.12 on a coarser mesh of k-points.", "At Ga4, Vzz = +0.98 towards a neighbouring Ga and η = 0.61, so ⁶⁹Ga has C_Q = 4.04 MHz and its NQR line at 2.14 MHz.", "By Löwdin's projections, Ga1's p orbital along the axis of Vzz holds 0.71 electrons, and the two across it 0.69 each on average; Ga2's p orbital along the axis of Vzz holds 0.70 electrons, and the two across it 0.77 each on average; Ga4's p orbital along the axis of Vzz holds 0.68 electrons, and the two across it 0.71 each on average. These counts move charge from anions to cations, so they compare only between sites with like neighbours, and to about 0.03 electron. In our tests an imbalance of under 0.2 electron followed the gradient poorly.", "Vzz at other sites: Zn1 +0.52 (with η = 0.94, so of unsure sign), Zn2 +0.48.", "At another element's site that isn't called unsure, a coarser mesh of k-points may change the gradient by up to a quarter, or by 0.04 × 10²¹ V/m² where it is small."]}, "run_times": {"this_property": ["r²SCAN single point with electric field gradients, 2 runs (10 atoms): 24 s (1,188 k-points) and 46 s (2,646 k-points) on 16 vCPUs (AMD EPYC).", "r²SCAN single point (10 atoms, 576 k-points): 16 s on 16 vCPUs (AMD EPYC).", "Together these used 23 vCPU-minutes."]}}